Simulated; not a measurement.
{"material": "Pm-3n V₃Ge(100) on Im-3m V(100)", "family": "joints between two conductors", "design": {"substrate": "V", "film": "V3Ge", "fit": 1}, "method": "One abrupt interface between two stoichiometric slabs in vacuum, at 0 K, with the film strained to the substrate. Indices are on the axes of each space group's standard setting. Each crystal was relaxed beforehand in r²SCAN+rVV10 in VASP. The learned potential PET-MAD ranked its faces and endings, and with D3 chose the arrangement, and but for magnetic metals and some other magnets set the film's thinning and inner displacements and each slab's far face, which DFT holds as they are. r²SCAN+rVV10 in our DFT code (PAW, 480 eV, dipole correction) relaxed up to 6 Å on each side of the interface, and the same atoms of each slab alone, for up to three pairs of endings. The values are those of the pair with the highest work of separation less the cost of its two cuts, which is the potential's less what the bare slabs gain in DFT.", "check_against_measurements": {"summary": "The works were compared with published values for 30 pairs. The 6 pairs of solid elements, whose values rest on estimated surface energies, were 0.27 J/m² off (root mean square), but the 24 of a metal on a carbide, nitride or boride, mostly measured as liquid drops and then raised by 28% (the median by which the solid metals' calculated surface energies exceed their liquids' measured surface tensions), were 1.3 J/m² too high on average, and their differences hardly beat predicting none (1.15 against 1.26 J/m²). The work functions of 41 faces, nearly all of elements, were 0.31 eV off, and 0.11 eV too low on average. Works between other compounds, and the distance, are unchecked. About a fifth of the library was added after this comparison: most of its magnets, ordered alloys and semimetals, every crystal of over 24 atoms, and those with Pr, Nd or a noble gas.", "properties": {"work of separation": {"bar": "missed, with an error in a change of 1.18 J/m², against a bar of 0.45 and 1.44 for predicting no change", "least_change_taken_as_resolved": "1.45 J/m²"}, "contact potential": {"bar": "missed, with an error in a change of 0.41 eV, against a bar of 0.30 and 0.82 for predicting no change", "least_change_taken_as_resolved": "0.45 eV"}}}, "warnings": ["V is taken to have no magnetic order, and so has no spin here, whether or not r²SCAN would give it a moment.", "V₃Ge is taken to have no magnetic order, and so has no spin here, whether or not r²SCAN would give it a moment.", "Nothing tests how far the two crystals would react in time, or whether this interface could be grown. Other faces, endings or oxygen contents can give very different values."], "substrate": {"formula": "V", "space_group": "Im-3m", "lattice_lengths_A": [2.979, 2.979, 2.979], "face": "(100)", "cells_in_the_ending": 1, "outer_planes_before_relaxing": "V, V at 1.5 Å, V at 3.0 Å", "bare_work_function_eV": 3.84}, "film": {"formula": "V3Ge", "space_group": "Pm-3n", "lattice_lengths_A": [4.73, 4.73, 4.73], "face": "(100)", "cells_in_the_ending": 1, "outer_planes_before_relaxing": "V, V₂Ge at 1.2 Å, V at 2.4 Å", "on_the_relaxed_bare_face": "each element's outermost atom lies at a depth of 0.0 Å for V and 1.0 Å for Ge", "note": "The lattice lengths are the unstrained crystal's, and the bare levels the strained film's.", "bare_work_function_eV": 3.69}, "fit": "2 cells of V₃Ge(100) on 5 of V(100), with [01-1] along [02-1], in 44.4 Å² and 80 atoms; the film is strained by −0.4% and −0.4% in the plane and +0.4% along its normal", "values": {"work_of_separation_J_per_m2": 4.59, "shortest_distance_across_A": 2.22, "contact_potential_eV": -0.15}, "standard_errors": {}, "definitions": {"work_of_separation_J_per_m2": "The energy to part the interface into two relaxed slabs, with the film still strained.", "shortest_distance_across_A": "The shortest distance between an atom of the substrate and one of the film.", "contact_potential_eV": "The film's work function less the substrate's, on the bare faces that join."}, "search": ["the learned potential PET-MAD, with D3's dispersion, relaxed 32 placings of 2 pairs of endings, and has a work of separation of 5.02 J/m² for this one", "V₃Ge ends, before relaxing and in one cell of its face, in V, V₂Ge at 1.2 Å, V at 2.4 Å"], "other_endings": ["in the same DFT with V₃Ge ending in V₂Ge, V at 1.2 Å, V₂Ge at 2.4 Å, which ranks 0.27 J/m² behind: contact potential +0.42 eV and work of separation 4.31 J/m², with a bare work function of 4.26 eV for V₃Ge and V–V nearest across (its joined cell's furthest atom, of V, moved 1.66 Å; less sure, for a rearranged joined cell)"], "bonding": "shortest distance across 2.22 Å (V–V, the film's atom first); contacts within 1.17 times their covalent radii and 0.7 Å of both atoms' shortest: V–V 38.3 per nm² at 2.22–3.08 Å, Ge–V 6.8 per nm² at 2.51–2.87 Å", "structure": {"cell_A": [[2.979, 5.958, 0.0], [-5.958, 2.979, 0.0], [0.0, 0.0, 35.84]], "symbols": "V V V V V V V V V V V V V V V V V V V V V V V V V V V V V V V V V V V V V V V V V V Ge V V V Ge V V V Ge V V V Ge V V V Ge V V V Ge V V V Ge V V V Ge V V V Ge V V V Ge V", "substrate_atoms": 40, "positions_from_the_learned_potential_A": [[-1.49, 4.46, 6.89], [-2.98, 5.95, 8.23], [-1.49, 4.47, 9.73], [-2.98, 2.98, 11.25], [-1.48, 4.46, 12.72], [-2.99, 2.92, 14.19], [-1.42, 4.41, 15.76], [-3.51, 2.76, 17.1], [-1.49, 7.44, 6.89], [-2.98, 8.93, 8.23], [-1.49, 7.44, 9.73], [-2.98, 5.96, 11.25], [-1.49, 7.43, 12.73], [-2.91, 5.94, 14.23], [-1.6, 7.29, 15.8], [-3.14, 5.26, 17.29], [-4.47, 4.46, 6.89], [-0.0, 2.97, 8.23], [-4.47, 4.47, 9.73], [-2.98, 8.94, 11.25], [-4.46, 4.47, 12.66], [-0.03, 0.03, 14.2], [-4.45, 4.51, 15.41], [0.1, 0.74, 17.21], [1.49, 4.46, 6.89], [-0.0, 5.95, 8.23], [1.49, 4.47, 9.73], [-0.0, 2.98, 11.25], [1.51, 4.48, 12.72], [-0.01, 3.06, 14.18], [1.67, 4.62, 15.72], [0.46, 3.26, 17.06], [-1.49, 1.48, 6.89], [-2.98, 2.97, 8.23], [-1.49, 1.49, 9.73], [-0.0, 5.96, 11.25], [-1.5, 1.49, 12.7], [0.01, 5.97, 14.22], [-1.54, 1.64, 15.7], [0.33, 6.03, 17.32], [-0.7, 7.09, 28.88], [0.14, 4.58, 28.88], [-1.02, 0.62, 28.95], [-1.77, 2.86, 27.9], [0.84, 6.21, 26.61], [0.1, 0.99, 26.61], [-4.0, 2.11, 26.54], [-1.76, 2.85, 25.45], [-0.65, 6.95, 24.25], [0.1, 4.71, 24.25], [-1.02, 0.62, 24.25], [-1.76, 2.86, 23.07], [0.86, 6.21, 21.87], [0.09, 0.98, 21.87], [-4.0, 2.1, 21.9], [-1.76, 2.83, 20.72], [-0.71, 7.02, 19.5], [0.08, 4.68, 19.57], [-1.08, 0.62, 19.51], [-1.62, 2.89, 18.28], [0.79, 2.62, 28.88], [-4.33, 3.09, 28.88], [-2.51, 5.09, 28.95], [-3.25, 7.33, 27.9], [-3.63, 4.72, 26.61], [-1.39, 5.46, 26.61], [0.47, 3.6, 26.54], [-3.25, 7.32, 25.45], [0.84, 2.48, 24.25], [-4.37, 3.22, 24.25], [-2.51, 5.09, 24.25], [-3.25, 7.32, 23.06], [-3.64, 4.71, 21.94], [-1.37, 5.47, 21.94], [0.47, 3.6, 21.9], [-3.27, 7.35, 20.67], [0.87, 2.5, 19.5], [-4.34, 3.25, 19.55], [-2.47, 5.09, 19.7], [-3.21, 7.48, 18.16]], "relaxed_positions_A": [[-1.49, 4.46, 6.89], [-2.98, 5.95, 8.23], [-1.49, 4.47, 9.73], [-2.98, 2.98, 11.25], [-1.47, 4.47, 12.72], [-2.93, 2.91, 14.2], [-1.42, 4.38, 15.72], [-3.48, 2.68, 17.1], [-1.49, 7.44, 6.89], [-2.98, 8.93, 8.23], [-1.49, 7.44, 9.73], [-2.98, 5.96, 11.25], [-1.49, 7.43, 12.73], [-2.92, 5.94, 14.22], [-1.59, 7.26, 15.81], [-3.15, 5.22, 17.32], [-4.47, 4.46, 6.89], [-0.0, 2.97, 8.23], [-4.47, 4.47, 9.73], [-2.98, 8.94, 11.25], [-4.46, 4.46, 12.7], [-0.03, 0.02, 14.2], [-4.45, 4.47, 15.41], [0.12, 0.75, 17.26], [1.49, 4.46, 6.89], [-0.0, 5.95, 8.23], [1.49, 4.47, 9.73], [-0.0, 2.98, 11.25], [1.5, 4.49, 12.71], [-0.02, 3.06, 14.18], [1.66, 4.62, 15.72], [0.48, 3.25, 17.08], [-1.49, 1.48, 6.89], [-2.98, 2.97, 8.23], [-1.49, 1.49, 9.73], [-0.0, 5.96, 11.25], [-1.52, 1.5, 12.71], [0.01, 5.97, 14.21], [-1.51, 1.6, 15.71], [0.27, 5.96, 17.32], [-0.66, 7.12, 28.96], [0.17, 4.61, 28.95], [-0.99, 0.66, 29.02], [-1.73, 2.89, 27.98], [0.88, 6.24, 26.68], [0.13, 1.02, 26.69], [-3.96, 2.14, 26.62], [-1.73, 2.89, 25.52], [-0.61, 6.98, 24.33], [0.13, 4.74, 24.33], [-0.98, 0.65, 24.33], [-1.73, 2.89, 23.13], [0.89, 6.24, 21.94], [0.12, 1.01, 21.94], [-3.97, 2.14, 21.96], [-1.73, 2.87, 20.76], [-0.67, 7.07, 19.56], [0.16, 4.68, 19.62], [-1.05, 0.64, 19.57], [-1.62, 2.91, 18.27], [0.82, 2.65, 28.96], [-4.29, 3.12, 28.95], [-2.48, 5.12, 29.02], [-3.22, 7.36, 27.98], [-3.59, 4.75, 26.68], [-1.36, 5.49, 26.69], [0.5, 3.63, 26.62], [-3.22, 7.36, 25.52], [0.88, 2.52, 24.33], [-4.33, 3.26, 24.33], [-2.47, 5.12, 24.33], [-3.22, 7.35, 23.12], [-3.59, 4.75, 21.98], [-1.36, 5.5, 21.98], [0.51, 3.63, 21.97], [-3.24, 7.37, 20.71], [0.88, 2.51, 19.58], [-4.3, 3.29, 19.57], [-2.43, 5.13, 19.72], [-3.12, 7.47, 18.16]], "largest_force_eV_per_A": 0.065}, "run_times": ["structure search with the learned potential PET-MAD and D3 (80 atoms): 136 s on 16 vCPUs (AMD EPYC).", "r²SCAN+rVV10 relaxation of a slab in our DFT code, 5 runs (40 to 80 atoms): 44 to 1,451 s each on 16 vCPUs (AMD EPYC, Intel Xeon).", "r²SCAN+rVV10 single point of a slab in our DFT code, 5 runs (40 to 80 atoms): 22 to 393 s each on 16 vCPUs (AMD EPYC, Intel Xeon)."]}